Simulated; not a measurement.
{"formula": "Sc2Mn2GeSiC", "space_group": "Cm", "property": "orbital make-up of the electronic states", "method": {"name": "r²SCAN, with Löwdin's projections of the states", "program": "our DFT code", "known_error": "In our tests on 61 crystals, our DFT code and VASP agreed within 0.05 eV on a centre and 1 point on a share nine times in ten, but another choice of orbitals often changes a share by 10 to 60% of itself, and typically moves a centre by 0.1 eV, or by 0.3 for an early metal's d and 0.7 for a metal's p."}, "notes": ["Our DFT code projects the states on free atoms' orbitals, made orthogonal by Löwdin's method, and our own script averages over energy, so counts and shares are approximate.", "A shell's centre is the mean energy of the middle 80% of its filled states, over all its element's atoms, and its marks are the means around their 10% and 90% points. Its count includes its share of the bonds, so a formally empty shell has one too.", "Energies are from the Fermi level, and states are counted down to −12 eV, or −17 for Sc 3d, Ge 4s, Ge 4p, Si 3p and C 2p. A shell may have gaps between its marks, so its centre is a mean and needn't be a level. Weight in a distant band can pull a mark far out, and the centre too.", "Densities of states are of both spins, and are converged to about 5%, except beside narrow peaks and in dips. Those at the Fermi level are averaged over about 0.1 eV, so beside a steep edge they take in its tail.", "The rest of the states lies in shells that aren't named, such as most elements' outer s, or in no orbital, as between the atoms. Most metals' empty p shells aren't projected on, so their neighbours' counts and shares take in part of that weight.", "The d shell of Sc is wide enough to take in part of the neighbours' states, so its weight in the filled states and at the Fermi level can be too high.", "The remaining notes are on the crystal's structure and ground state.", "r²SCAN can give a metal moments that are too large, or that the real one lacks, and can choose the wrong order."], "values": {"filled_shells": {"Sc 3d": {"electrons_per_atom": 1.9, "centre_eV": -2.54, "lower_mark_eV": null, "upper_mark_eV": -0.6}, "Mn 3d": {"electrons_per_atom": 5.8, "centre_eV": -2.82, "lower_mark_eV": -4.8, "upper_mark_eV": -0.8}, "Ge 4s": {"electrons_per_atom": 1.4, "centre_eV": -9.52, "lower_mark_eV": -11.0, "upper_mark_eV": -5.3}, "Ge 4p": {"electrons_per_atom": 3.3, "centre_eV": -3.5, "lower_mark_eV": -6.4, "upper_mark_eV": -1.3}, "Si 3p": {"electrons_per_atom": 3.2, "centre_eV": -3.51, "lower_mark_eV": -6.4, "upper_mark_eV": -1.3}, "C 2p": {"electrons_per_atom": 3.4, "centre_eV": -3.74, "lower_mark_eV": -5.2, "upper_mark_eV": -1.6}}, "states_at_the_fermi_level_per_eV_per_atom": 0.47, "mean_states_per_eV_per_atom_in_ranges_from_the_fermi_level": {"−1.5 to 0 eV": 0.47, "−0.3 to 0 eV": 0.37, "0 to 0.3 eV": 0.61, "0 to 1.5 eV": 0.7}, "shares_at_the_fermi_level_percent": {"Mn 3d": 50, "Sc 3d": 28, "Ge 4p": 6, "Si 3p": 6, "C 2p": 2, "the rest": 7}, "states_at_the_fermi_level_per_eV_per_atom_of_its_element": {"Sc 3d": 0.46, "Mn 3d": 0.82, "Ge 4s": 0.016, "Ge 4p": 0.21, "Si 3p": 0.18, "C 2p": 0.073}}, "structure": {"cell": {"a": 10.533, "b": 3.614, "c": 6.738, "beta": 125.88}, "sites": [["Sc", "2a", 0, 0, 0], ["Sc", "2a", 0.1285, 0, 0.5582], ["Mn", "2a", 0.361, 0, 0.1905], ["Mn", "2a", 0.7627, 0, 0.3547], ["Ge", "2a", 0.4268, 0, 0.6178], ["Si", "2a", 0.7077, 0, 0.9451], ["C", "2a", 0.5618, 0, 0.2762]], "relaxed_in": "r²SCAN", "starting_structure": "a calculated one from the Open Quantum Materials Database"}, "ground_state": {"method": "r²SCAN", "program": "our DFT code", "energy_above_hull_meV_per_atom": 24, "magnetic_order": "ferrimagnetic"}, "notes_on_the_results": {"notes": ["Part of Sc 3d lies far down, among the s bands, which pull its lower mark down to −7.4 eV, so that isn't given as a value.", "Within 1.5 eV of the Fermi level the density of states, per eV and atom and averaged over about 0.1 eV, is highest (1.02) at +1.35 eV. Within 1.5 eV of the Fermi level it is lowest (0.31) at −0.35 eV."]}, "run_times": {"this_property": ["Our DFT code, r²SCAN single point with density of states (7 atoms, 11×11×11 k-mesh, 21×21×21 k-mesh for the density of states, spin-polarised): 4.5 min on 16 vCPUs (AMD EPYC)."]}}